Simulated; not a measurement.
{"title": "the dangling bond of (*Si)₃Si• taking F from CH₃F, on Si(111), with one H on each top Si atom", "sort": "a dangling bond's halogenation", "process": "chemical etching, by neutral molecules or atoms in a vacuum, with no ions, light or solvent", "equation": "(*Si)₃Si• + CH₃F(g) → (*Si)₃SiF + CH₃(g)", "notation": "A star marks an atom that is bound to the rest of the solid, a dot a dangling bond, and (g) one molecule or atom in the gas.", "surface": "Si(111), with one H on each top Si atom. On the reacting Si atom, H was taken off, which leaves a dangling bond.", "molecules": ["CH₃F, fluoromethane"], "series": [{"series": "A dangling bond takes a halogen from a molecule (the surface: Si(111), with one H on each top Si atom; the site: 1; the atom's end groups: none; the atom's bonds to the solid: 3)", "what_changes": "the etchant", "here": "CH₃F"}, {"series": "A dangling bond takes a halogen from a molecule (the etchant: CH₃F; the atom's end groups: none; the atom's bonds to the solid: 3)", "what_changes": "the surface and its site", "here": "Si(111), with one H on each top Si atom; site 1; (*Si)₃Si"}], "method": {"slab": "The slab was cut from the bulk crystal, with 3 bilayers and an H-capped back. The lowest bilayer and its H are held. For this record DFT relaxed all but the 27 held atoms of the slab's 71 (Si₅₄H₁₇), in a periodic cell of 11.53 by 11.53 Å at 120° (1.15 nm²) that is 27.5 Å high. The cell's sides and the held atoms' places were set beforehand, with our DFT code, another plane-wave PAW code.", "dft": "Plane-wave PAW DFT in VASP 6.6.1, with a cutoff of 500 eV, a 2×2 mesh of k-points shifted from Γ by 0.5 and 0.5 of a step, Gaussian smearing of 0.01 eV and a dipole correction. Each gas is one molecule in a box, at the same cutoff. The PAW datasets are VASP's C_GW_new, F_GW_new, H_GW and Si, whose projectors are applied in real space on slabs. Structures were converged on r²SCAN+rVV10's own forces, to 0.03 eV/Å unless a doubt says otherwise, by our optimiser, in which a learned potential only chooses the next point. Each energy is then a single point from a fresh start, with its total moment held at a whole number. Where a closed shell on a slab had orbitals that polarise easily, or a narrow gap, a start with opposed moments was tried too, and a triplet if that won, if the gap was narrow or, in r²SCAN+rVV10, if one atom had filled and empty levels close together. A molecule with a small gap was tried at other total moments. Other methods began from r²SCAN+rVV10's moments, and on a slab kept an open shell's total. The lowest state is given, and that search can miss a lower one. The values in HSE06-D3(BJ), rev-vdW-DF2 and RPBE are such single points on r²SCAN+rVV10's structures, and not those methods' own minima or saddles. RPBE has no dispersion term, so can put a state that dispersion binds, as it does a large adsorbed molecule, far too high. Short launches in RPBE start each run, seed its spins, and print the charges of r²SCAN+rVV10's orbitals, which they then hold still. Their energies and forces, of which VASP can warn, aren't used. HSE06's exact exchange is on VASP's coarser grid (PRECFOCK = Fast), which by an estimate puts about 1% of such cases off by 0.02 to 0.05 eV, or over 10% of a small value.", "search": "Paths were searched with the potential PET-MAD (PET-MAD-S 1.6, learned from r²SCAN without spin), with D3(BJ) added. From 1 choice of reacting atoms it relaxed 106 poses with the bonds half made, tried to climb from 12 of them to saddles, and drove the bonds from 10 other starts, and found 16 paths, repeats included. 3 of the lowest paths were then tried in DFT. The record gives one that runs downhill from the gas if there is one, and otherwise the lowest, preferring those without side reactions. Each saddle has a negative curvature in DFT, and was followed down on both sides. A lower path, or another reaction altogether, may exist. Any barrier between the gas and the path's start wasn't searched for in DFT. Beside those counts, a second search from 31 new starts, with another learned potential, offered DFT two further paths. The lowest product was also sought by a second search, from new starts.", "clusters": "A value “on a cluster” is the slab's in HSE06-D3(BJ), plus the named method's less HSE06-D3(BJ)'s on CH12FSi4, which is cut from each structure around the reacting atoms, with H on its 9 cut bonds. A gas is its own cluster. Those runs are PySCF's, all-electron and scalar-relativistic (X2C), with density fitting and no counterpoise correction. The functionals are in x2c-TZVPPall with added diffuse functions, and the VV10 and rVV10 terms are evaluated on densities that were converged without them. CCSD(T) is on restricted Hartree–Fock orbitals in x2c-TZVPPall, with a frozen core, and without the empty natural orbitals that MP2 and HSE06 hardly fill. MP2 adds those orbitals and the step to x2c-QZVPPall with diffuse functions, without extrapolating. Whatever the cluster leaves out, such as most of a molecule's binding by dispersion, stays the hybrid's. As a test of the cut, the change from r²SCAN+rVV10 to HSE06-D3(BJ) in the barrier differs by 0.05 eV between cluster and slab, or 6% of that value. In six steps of deposition, ωB97M-V's values on a cluster lay a mean 0.07 eV (6%) from its values on the whole slab in our DFT code, mostly binding more, and 0.19 eV (25%) for one adsorption.", "zero_point_terms": "They are harmonic, from the vibrations of 9 atoms at and around the reacting bonds, with all the others held. DFT's are from central differences of 0.03 Å, which soften the turning of an X–H, so that a free H₂'s or HF's reads up to about 200i cm⁻¹. "}, "known_errors": ["For five abstractions of H from silanes and germane by H or Br atoms in the gas, whose measured activation energies are 0.03 to 0.22 eV, r²SCAN+rVV10 and HSE06-D3(BJ) gave no barrier, and CCSD(T) on r²SCAN+rVV10's paths was 67% too low, so all missed our mark. These checks, and any counts of repeated searches, are from calculations in our DFT code, another code. The quickest 26 of 28 steps that were searched afresh in both codes had the same sort of outcome, though in one a search found only a part of the path. Their r²SCAN+rVV10 barriers and other energies differed by a mean 0.018 eV (under 2%), and by at most 0.05 eV but for two reaction energies (0.13 and 0.28 eV), whose searches probably found different products. The other 2 weren't compared.", "In a random 44 steps with a whole barrier, a harder search from another seed moved that by a mean 0.04 eV (3%), and lowered no highest saddle by over 0.05 eV, but in two it found only a barrier 0.3 or 0.5 eV (5 or 48%) higher. Of eight with a partial or stray path, it lowered one by 1.05 eV (75% of those barriers' mean). Of 11 with no barrier, it gave a saddle in one. ", "Energies are electronic ones, extrapolated to no smearing, with no zero-point, thermal or entropy terms and no spin–orbit coupling. They hold for this slab and coverage, and the slab's size wasn't varied for this case."], "doubts": ["Semilocal DFT spreads an unpaired electron too widely, which usually lowers a radical's barriers, and can remove them."], "reacting_bonds": {"mechanism_searched": "The reacting Si atom takes F from the molecule, whose rest leaves as a radical. Its taking H instead wasn't searched, and may be easier.", "site_and_mechanism": "directly", "bonds_to_form": ["Si46–F76"], "bonds_to_break": ["F76–C72"]}, "outcome": "One saddle was found on the path.", "values": [{"quantity": "barrier", "definition": "The energy of the saddle less that of the path's start.", "eV": {"r²SCAN+rVV10": 0.73, "CCSD(T) on a cluster": 1.11, "HSE06-D3(BJ)": 0.97, "rev-vdW-DF2": 0.59, "RPBE": 0.67, "ωB97M-V on a cluster": 0.99}, "agreement": "The slab's 3 methods with dispersion span 0.38 eV, or 52% of r²SCAN+rVV10's value.", "zero_point_term_to_add_eV": {"r²SCAN+rVV10": -0.09}}, {"quantity": "saddle's energy from the gas", "definition": "The energy of the saddle less that of the reactants apart. It's negative where the saddle lies below the gas's level.", "eV": {"r²SCAN+rVV10": 0.58, "CCSD(T) on a cluster": 0.97, "HSE06-D3(BJ)": 0.83, "rev-vdW-DF2": 0.44, "RPBE": 0.77, "ωB97M-V on a cluster": 0.85}, "agreement": "The slab's 3 methods with dispersion agree on the sign, and span 0.39 eV, or 67% of r²SCAN+rVV10's value. RPBE, without dispersion, has the same sign as r²SCAN+rVV10.", "zero_point_term_to_add_eV": {"r²SCAN+rVV10": -0.07}}, {"quantity": "reverse barrier", "definition": "The energy of the saddle less that of the path's end.", "eV": {"r²SCAN+rVV10": 1.72, "CCSD(T) on a cluster": 2.07, "HSE06-D3(BJ)": 1.74, "rev-vdW-DF2": 1.34, "RPBE": 1.49, "ωB97M-V on a cluster": 1.91}, "agreement": "The slab's 3 methods with dispersion span 0.40 eV, or 23% of r²SCAN+rVV10's value.", "zero_point_term_to_add_eV": {"r²SCAN+rVV10": 0.08}}, {"quantity": "largest rise", "definition": "Each method's own largest rise from one state to a later one, between the reactants and the products, among the states that it calculated. In r²SCAN+rVV10 it's from the path's start to the saddle.", "eV": {"r²SCAN+rVV10": 0.73, "CCSD(T) on a cluster": 1.11, "HSE06-D3(BJ)": 0.97, "rev-vdW-DF2": 0.59, "RPBE": 0.77, "ωB97M-V on a cluster": 0.99}, "agreement": "The slab's 3 methods with dispersion span 0.38 eV, or 52% of r²SCAN+rVV10's value.", "zero_point_term_to_add_eV": {"r²SCAN+rVV10": -0.09}}, {"quantity": "adsorption energy", "definition": "The energy of the path's start less that of the reactants apart. It's negative where the gas binds, before it reacts. Only places near the reacting sites were searched.", "eV": {"r²SCAN+rVV10": -0.15, "CCSD(T) on a cluster": -0.13, "HSE06-D3(BJ)": -0.14, "rev-vdW-DF2": -0.15, "RPBE": 0.11, "ωB97M-V on a cluster": -0.14}, "agreement": "The slab's 3 methods with dispersion agree on the sign, and span 0.01 eV, or 7% of r²SCAN+rVV10's value. RPBE, without dispersion, has the opposite sign to r²SCAN+rVV10.", "zero_point_term_to_add_eV": {"r²SCAN+rVV10": 0.02}}, {"quantity": "reaction energy", "definition": "The energy of the products apart less that of the reactants apart. It's negative where the step releases energy. The surface after was relaxed from this path's end, and may not be in its lowest form.", "eV": {"r²SCAN+rVV10": -1.04, "CCSD(T) on a cluster": -0.98, "HSE06-D3(BJ)": -0.79, "rev-vdW-DF2": -0.78, "RPBE": -0.76, "ωB97M-V on a cluster": -0.94}, "agreement": "The slab's 3 methods with dispersion agree on the sign, and span 0.26 eV, or 25% of r²SCAN+rVV10's value. RPBE, without dispersion, has the same sign as r²SCAN+rVV10.", "zero_point_term_to_add_eV": {"r²SCAN+rVV10": -0.18}}, {"quantity": "reaction energy before anything leaves", "definition": "The energy of the path's end less that of the reactants apart.", "eV": {"r²SCAN+rVV10": -1.14, "CCSD(T) on a cluster": -1.09, "HSE06-D3(BJ)": -0.92, "rev-vdW-DF2": -0.89, "RPBE": -0.72, "ωB97M-V on a cluster": -1.06}, "agreement": "The slab's 3 methods with dispersion agree on the sign, and span 0.25 eV, or 22% of r²SCAN+rVV10's value. RPBE, without dispersion, has the same sign as r²SCAN+rVV10.", "zero_point_term_to_add_eV": {"r²SCAN+rVV10": -0.15}}, {"quantity": "desorption energy of what leaves", "definition": "The energy of the products apart less that of the path's end. It includes the surface's relaxation afterwards, and no barrier to it was searched for.", "eV": {"r²SCAN+rVV10": 0.1, "CCSD(T) on a cluster": 0.11, "HSE06-D3(BJ)": 0.13, "rev-vdW-DF2": 0.12, "RPBE": -0.04, "ωB97M-V on a cluster": 0.12}, "agreement": "The slab's 3 methods with dispersion agree on the sign, and span 0.03 eV. RPBE, without dispersion, has the opposite sign to r²SCAN+rVV10.", "zero_point_term_to_add_eV": {"r²SCAN+rVV10": -0.02}}], "rate_constants": {"about": "log₁₀ of rates in s⁻¹ over one saddle at one site, by harmonic transition-state theory. Each takes its method's energies, and r²SCAN+rVV10's quantum vibrations of the atoms that the zero-point terms cover, with those under 50 cm⁻¹ raised to that. The spread is that of the methods with dispersion. It isn't the whole error, since tunnelling, other paths, anharmonic motion and the other atoms' entropy are left out. None is given where a barrier is too low for the theory, or from a molecule that the method binds by under 3kT. They haven't been checked against measurements, and aren't rates of growth or etching.", "tables": [{"of": "From the gas over the saddle. It's for a free site and an ideal gas at 1 Torr, and holds while adsorbed molecules mostly desorb again. None is given where they would mostly fill the site.", "rates": [{"celsius": 25, "log10_per_second": {"r²SCAN+rVV10": -5.4, "CCSD(T) on a cluster": -12.1, "HSE06-D3(BJ)": -9.6, "rev-vdW-DF2": -3.1, "RPBE": -8.7, "ωB97M-V on a cluster": -10.1}, "spread_in_decades": 9.0}, {"celsius": 250, "log10_per_second": {"r²SCAN+rVV10": -1.2, "CCSD(T) on a cluster": -5.0, "HSE06-D3(BJ)": -3.6, "rev-vdW-DF2": 0.2, "RPBE": -3.0, "ωB97M-V on a cluster": -3.8}, "spread_in_decades": 5.2}, {"celsius": 600, "log10_per_second": {"r²SCAN+rVV10": 1.4, "CCSD(T) on a cluster": -0.9, "HSE06-D3(BJ)": -0.1, "rev-vdW-DF2": 2.2, "RPBE": 0.2, "ωB97M-V on a cluster": -0.2}, "spread_in_decades": 3.1}]}, {"of": "From the path's start over the saddle. The molecule can desorb instead, so this doesn't rank gases by how readily they react.", "rates": [{"celsius": 25, "log10_per_second": {"r²SCAN+rVV10": 1.5, "CCSD(T) on a cluster": -4.8, "HSE06-D3(BJ)": -2.4, "rev-vdW-DF2": 4.0, "RPBE": null, "ωB97M-V on a cluster": -2.9}, "spread_in_decades": 8.8}, {"celsius": 250, "log10_per_second": {"r²SCAN+rVV10": 6.4, "CCSD(T) on a cluster": null, "HSE06-D3(BJ)": null, "rev-vdW-DF2": null, "RPBE": null, "ωB97M-V on a cluster": null}}]}, {"of": "Backwards from the path's end over the saddle. The molecule can desorb instead, so this doesn't rank gases by how readily they react.", "rates": [{"celsius": 25, "log10_per_second": {"r²SCAN+rVV10": -18.1, "CCSD(T) on a cluster": -24.0, "HSE06-D3(BJ)": -18.5, "rev-vdW-DF2": -11.6, "RPBE": null, "ωB97M-V on a cluster": -21.3}, "spread_in_decades": 12.4}]}]}, "notes": ["A separate search over sites and conformers found no product of this equation alone that lies more than 0.05 eV below this path's."], "states": {"about": "All of these are r²SCAN+rVV10's, unless a key names another method. An atom's number is its place in the cell, and a bonded neighbour is any atom within about 1.3 times the sum of the covalent radii, which at a saddle can be a mere contact. Energies count from the surface before the step, with any arriving gas far away. An imaginary wavenumber is from DFT's curvature along a direction that the optimiser's model gave, so its size is roughly a lower limit. Stiff vibrations are the harmonic ones above 1300 cm⁻¹, of the atoms around the reacting bonds alone. An atom's moment is that within its Voronoi cell. A slab's gap and edges are those of the whole thin slab at its k-points, surface states and underside included, so they aren't the material's own. Those points omit Γ, so they can overstate even the slab's gap, and serve only to compare states. Where a molecule has no bound empty level, its LUMO is a state of its box. The dipole is the whole cell's, and is positive where its positive end is on top. Bader's charges are left out where their basins were doubtful, and on a slab with covalent bonds between like atoms, where their signs can mislead. Hirshfeld's are on another scale, and are usually several times smaller. ", "in_order": [{"state": "the surface before the step", "is": "a minimum", "bonded_neighbours_Å": {"Si46": "Si45 2.33, Si37 2.33, Si43 2.33"}, "hirshfeld_charges_e": {"Si46": 0.02}, "moments_muB": {"cell": 1.0, "Si46": 0.67}, "gap_eV": {"r²SCAN+rVV10": 1.1, "HSE06-D3(BJ)": 1.49}, "band_edges_from_the_vacuum_eV": {"r²SCAN+rVV10": {"highest_filled": -5.06, "lowest_empty": -3.96}, "HSE06-D3(BJ)": {"highest_filled": -5.3, "lowest_empty": -3.8}}, "dipole_e_Å": -0.01}, {"state": "the arriving gas", "is": "a molecule of CH₃F", "lengths_Å": {"F76–C72": 1.39}, "stiff_vibrations_per_cm": [1467, 1481, 1483, 3018, 3108, 3110], "bonded_neighbours_Å": {"C72": "H75 1.09, H73 1.09, H74 1.09, F76 1.39", "F76": "C72 1.39"}, "hirshfeld_charges_e": {"C72": 0.0, "F76": -0.14}, "homo_lumo_gap_eV": {"r²SCAN+rVV10": 8.3, "HSE06-D3(BJ)": 9.04}}, {"state": "the path's start", "is": "a minimum", "energy_eV": -0.15, "lengths_Å": {"Si46–F76": 3.25, "F76–C72": 1.39}, "stiff_vibrations_per_cm": [1463, 1475, 1476, 3019, 3110, 3115], "bonded_neighbours_Å": {"Si46": "Si37 2.33, Si45 2.33, Si43 2.33", "C72": "H73 1.09, H74 1.09, H75 1.09, F76 1.39", "F76": "C72 1.39"}, "hirshfeld_charges_e": {"Si46": 0.03, "C72": 0.0, "F76": -0.11}, "moments_muB": {"cell": 1.0, "Si46": 0.64}, "gap_eV": {"r²SCAN+rVV10": 1.18, "HSE06-D3(BJ)": 1.54}, "dipole_e_Å": 0.26}, {"state": "the saddle", "is": "a saddle", "energy_eV": 0.58, "lengths_Å": {"Si46–F76": 2.01, "F76–C72": 1.66}, "angles_deg": {"C72–F76–Si46": 156}, "imaginary_wavenumber_per_cm": 716, "stiff_vibrations_per_cm": [1425, 1427, 3095, 3251, 3255], "bonded_neighbours_Å": {"Si46": "F76 2.01, Si43 2.32, Si37 2.32, Si45 2.33", "C72": "H73 1.08, H75 1.08, H74 1.08, F76 1.66", "F76": "C72 1.66, Si46 2.01"}, "hirshfeld_charges_e": {"Si46": 0.08, "C72": -0.01, "F76": -0.12}, "moments_muB": {"cell": 1.0, "Si46": 0.35, "C72": 0.22}, "gap_eV": {"r²SCAN+rVV10": 0.62, "HSE06-D3(BJ)": 0.85}, "dipole_e_Å": 0.37}, {"state": "the path's end", "is": "a minimum", "energy_eV": -1.14, "lengths_Å": {"Si46–F76": 1.62, "F76–C72": 3.22}, "stiff_vibrations_per_cm": [1385, 1386, 3100, 3283, 3290], "bonded_neighbours_Å": {"Si46": "F76 1.62, Si37 2.34, Si43 2.35, Si45 2.35", "C72": "H73 1.08, H75 1.08, H74 1.08", "F76": "Si46 1.62"}, "hirshfeld_charges_e": {"Si46": 0.17, "C72": -0.11, "F76": -0.19}, "moments_muB": {"cell": 1.0, "C72": 0.72}, "gap_eV": {"r²SCAN+rVV10": 1.42, "HSE06-D3(BJ)": 1.84}, "dipole_e_Å": -0.12}, {"state": "the surface after the step", "is": "a minimum", "lengths_Å": {"Si46–F76": 1.62}, "bonded_neighbours_Å": {"Si46": "F76 1.62, Si37 2.35, Si45 2.35, Si43 2.35", "F76": "Si46 1.62"}, "hirshfeld_charges_e": {"Si46": 0.17, "F76": -0.2}, "gap_eV": {"r²SCAN+rVV10": 1.42, "HSE06-D3(BJ)": 1.84}, "band_edges_from_the_vacuum_eV": {"r²SCAN+rVV10": {"highest_filled": -5.25, "lowest_empty": -3.83}, "HSE06-D3(BJ)": {"highest_filled": -5.5, "lowest_empty": -3.66}}, "dipole_e_Å": -0.13}, {"state": "the leaving gas", "is": "a molecule of CH₃", "stiff_vibrations_per_cm": [1394, 1396, 3105, 3289, 3291], "bonded_neighbours_Å": {"C72": "H75 1.08, H74 1.08, H73 1.08"}, "hirshfeld_charges_e": {"C72": -0.12}, "moments_muB": {"molecule": 1.0, "C72": 0.74}, "homo_lumo_gap_eV": {"r²SCAN+rVV10": 3.83, "HSE06-D3(BJ)": 4.4}}]}, "structures": {"about": "Positions in Å of the reacting groups and the atoms that hold them, with the vacuum along +z. The minima and saddles are r²SCAN+rVV10's. The slab is periodic in its plane, so two bonded atoms may be printed a cell apart.", "the path's start": "Si37 5.77 5.55 13.76; Si43 1.92 5.55 13.78; Si45 3.84 2.21 13.78; Si46 3.85 4.44 14.46; C72 1.43 3.00 18.12; H73 1.15 3.79 18.82; H74 1.95 2.20 18.65; H75 0.54 2.61 17.62; F76 2.29 3.53 17.16", "the saddle": "Si37 5.76 5.54 13.77; Si43 1.93 5.54 13.77; Si45 3.85 2.22 13.76; Si46 3.84 4.43 14.47; C72 3.39 3.41 17.88; H73 3.84 4.06 18.61; H74 3.90 2.46 17.72; H75 2.31 3.36 17.88; F76 3.71 4.22 16.47", "the path's end": "Si37 5.78 5.55 13.75; Si43 1.92 5.55 13.76; Si45 3.84 2.21 13.78; Si46 3.85 4.44 14.50; C72 3.64 2.06 18.24; H73 4.53 2.59 17.97; H74 3.69 1.04 18.60; H75 2.68 2.56 18.19; F76 3.85 4.48 16.12"}, "run_times": ["search for the step's paths with the learned potential PET-MAD and D3(BJ) (76 atoms): 850 s on 16 vCPUs (AMD EPYC).", "starts for a second search with the learned potential PET-MAD and D3(BJ) (76 atoms): 222 s on 8 vCPUs (AMD EPYC).", "searches for saddles and their ends with a learned potential, and not DFT (76 atoms): 39 s on one shared H100.", "single points on a second search's paths with the learned potential PET-MAD and D3(BJ) (76 atoms): 100 s on 4 vCPUs (AMD EPYC).", "search for the lowest product with the learned potential PET-MAD and D3(BJ) (76 atoms): 96 s on 16 vCPUs (AMD EPYC).", "first guesses at the step's saddles with the learned potential PET-MAD and D3(BJ) (76 atoms): 201 s on 16 vCPUs (AMD EPYC).", "relaxations with a learned potential, and not DFT (72 atoms): 15 s on one shared H100.", "checks of the proposed structures with the learned potential PET-MAD and D3(BJ) (76 atoms): 23 s on 8 vCPUs (AMD EPYC).", "single points of a molecule or a capped cluster in HSE06-D3(BJ), ωB97M-V, r²SCAN+rVV10, in a triple-zeta basis, in PySCF, 7 runs (4 to 18 atoms): 17 to 261 s each on 8 vCPUs (AMD EPYC, Intel Xeon).", "CCSD(T) of a molecule or a capped cluster in a triple-zeta basis, with MP2 in a quadruple-zeta one, in PySCF, 4 runs (13 to 18 atoms): 168 to 1,109 s each on 16 vCPUs (AMD EPYC).", "CCSD(T) of a molecule or a capped cluster in a triple-zeta basis, with MP2 in a quadruple-zeta one, in PySCF, 3 runs (4 to 14 atoms): 13 to 96 s each on 8 vCPUs (AMD EPYC, Intel Xeon)."]}